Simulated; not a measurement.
{"material": "amorphous Al₀.₆Ta₀.₄O₁.₉ on monolayer MoS₂", "family": "amorphous insulators on monolayer channels", "design": {"channel": "MoS2", "host": "Al", "guest": "Ta", "share": 0.4, "nitrogen": 0}, "what": "one periodic stack of amorphous Al₀.₆Ta₀.₄O₁.₉ and monolayer MoS₂, with two interfaces", "formula": "Al24Mo12Ta16H8O80S24", "method": "A stack is periodic, with one perfect trigonal prismatic sheet of 12 formula units between the two faces of a film of the insulator. The film was melted and quenched alone by the learned potential PET-MAD, with every mass set to 25 u, and four hydrogens on each face, which extra anions balance (two H₂O in an oxide). Restraints kept it within 21 Å, the anions apart, and each hydrogen on an anion near its face. That potential, with D3's dispersion, laid the sheet on the film and set the stack's height. Then r²SCAN+rVV10 relaxed its atoms for up to about eight steps at Γ, and r²SCAN at one other k-point lined up the sheet and the film's middle by the potentials at their atoms. The insulator's edges are medians over 6 cells of the glass alone, which PET-MAD quenched and r²SCAN relaxed. They are from PBE0 with 1/ε∞ of exact exchange, in one snapshot of PET-MAD's zero-point and 300 K vibrations. The sheet is cut from the 2H crystal, as r²SCAN+rVV10 relaxes that. Its edges are the free sheet's in HSE06, each moved as spin–orbit coupling moves r²SCAN's. The code is our DFT code, but for the crystal, the spin–orbit shifts and the glass's ε∞, which are VASP's.", "check_against_measurements": {"summary": "This method failed its check, against 20 barriers for holes by photoemission on MoS₂ and WS₂ of one or more layers. A change of insulator was 1.31 eV off (root mean square), where 0.5 was allowed and predicting no change gives 1.28. The values were 1.0 eV off, and the worst, one each of TiO₂ and ZnO, 2.5 eV. Three changes of channel on silica were 0.95 eV off, against 0.57. Six conduction edges by internal photoemission were from 0.4 eV too low to 1.4 eV too high. These figures are from before hydrogen was tethered to the anions in the melt. The channel's gap, which the barrier for electrons subtracts, is unchecked, as are the density, the permittivity and the bonds.", "properties": {}}, "caveats": ["The barriers rest on the dipoles of the film's faces, which the potential and the assumed amount of hydrogen set, and the standard errors leave that out. The potential feels no long-range field, and nothing keeps a film unpolarised. So a stack's barriers are for the film's middle, between faces whose own can differ by 2 eV. An insulator that is grown on a sheet may meet it quite differently, and its screening of the sheet's gap isn't included.", "A stack has a gap if r²SCAN gives it over 0.3 eV at its one k-point. The others are averaged in, and the mean is unsound if they are the majority.", "By our own rule, a cell is partly crystallised if its cations' strongest Bragg peak is over half a perfect crystal's. Glassy ones have 0.15 to 0.4 of it, and some lie between.", "The hybrid's gaps of these glasses can miss those of real films by about 2 eV either way. Silica's is 9.9 eV against a measured 8.9 (Afanas'ev and Stesmans, 2000).", "The quick quench leaves defects in some films, such as molecules of water, or silicon with under four anions."], "against_photoemission": "This very pair wasn't compared. In the check's Al₂O₃ on monolayer MoS₂, the insulator's conduction edge over the channel's valence edge is 0.31 eV above one group's measured value, and the barrier for holes is 0.61 eV below one group's measured value. In the check's Al₂O₃ on multilayer MoS₂, the barrier for holes is within 0.1 eV of the median of 2 series of measurements (whose values span 0.0 eV). In the check's Al₀.₇₁Hf₀.₂₉O₁.₆₅ on multilayer MoS₂, the barrier for holes is 0.25 eV below one group's measured value. This design may miss by another amount.", "this_stack": {"electron_barrier_ev": 1.489, "hole_barrier_ev": 2.91, "r2scan_gap_at_one_k_point_ev": 2.127}, "mean_of_all_stacks": {"electron_barrier_ev": 1.763, "hole_barrier_ev": 2.636, "percent_with_a_gap": 100.0}, "partly_crystallised": false, "strongest_bragg_peak_of_the_cations": 0.233, "closest_pair_across_without_hydrogen": {"atoms": "S–O", "angstrom": 2.86}, "hydrogens_on_no_anion": 0, "quench_ps": 13.8, "structure_from_learned_potential": {"lattice_angstrom": [[11.0, 0.0, 0.0], [-5.5, 9.526, 0.0], [0.0, 0.0, 26.555]], "sites_fractional": [["Mo", 0.1795, 0.6591, 0.0591], ["S", 0.8453, 0.3254, 0.0], ["S", 0.8456, 0.327, 0.117], ["Mo", 0.3463, 0.9928, 0.0596], ["S", 0.0139, 0.6606, 0.0], ["S", 0.0114, 0.6579, 0.1167], ["Mo", 0.1783, 0.1603, 0.0598], ["S", 0.8452, 0.8265, 0.0002], ["S", 0.8448, 0.8265, 0.1172], ["Mo", 0.3457, 0.4932, 0.0599], ["S", 0.0125, 0.1595, 0.0005], ["S", 0.0107, 0.1598, 0.1176], ["Mo", 0.5133, 0.8261, 0.0602], ["S", 0.1799, 0.4929, 0.0008], ["S", 0.1775, 0.4921, 0.1178], ["Mo", 0.5121, 0.3264, 0.0591], ["S", 0.1799, 0.9946, 0.0014], ["S", 0.1782, 0.9927, 0.1178], ["Mo", 0.6787, 0.66, 0.0589], ["S", 0.3447, 0.3272, 0.0016], ["S", 0.3461, 0.3268, 0.1184], ["Mo", 0.8451, 0.9929, 0.0589], ["S", 0.5116, 0.6597, 0.0012], ["S", 0.5134, 0.6594, 0.1183], ["Mo", 0.6788, 0.1594, 0.0589], ["S", 0.3485, 0.8263, 0.0021], ["S", 0.3452, 0.8257, 0.1183], ["Mo", 0.8454, 0.4926, 0.0581], ["S", 0.5113, 0.1588, 0.0006], ["S", 0.5134, 0.1605, 0.1178], ["Mo", 0.0115, 0.826, 0.0588], ["S", 0.6779, 0.4932, 0.0001], ["S", 0.6801, 0.494, 0.1172], ["Mo", 0.0118, 0.3258, 0.0588], ["S", 0.6778, 0.9921, 0.0009], ["S", 0.6803, 0.9947, 0.1179], ["O", 0.761, 0.4412, 0.6351], ["Al", 0.5943, 0.4252, 0.6308], ["O", 0.615, 0.0918, 0.5602], ["Ta", 0.2231, 0.0205, 0.3523], ["Al", 0.1268, 0.7656, 0.7557], ["Al", 0.1421, 0.6304, 0.5634], ["O", 0.6262, 0.0919, 0.7646], ["Al", 0.9491, 0.9859, 0.8372], ["Al", 0.5526, 0.4544, 0.5191], ["O", 0.8477, 0.2974, 0.5923], ["O", 0.5752, 0.3544, 0.5682], ["O", 0.2167, 0.8392, 0.6978], ["O", 0.9913, 0.7744, 0.2155], ["O", 0.1394, 0.9736, 0.2852], ["O", 0.6433, 0.4902, 0.3686], ["O", 0.879, 0.9138, 0.47], ["O", 0.1583, 0.0357, 0.43], ["Ta", 0.8284, 0.64, 0.8253], ["O", 0.5401, 0.699, 0.4535], ["O", 0.6812, 0.2284, 0.3958], ["O", 0.2819, 0.602, 0.4558], ["O", 0.0254, 0.0381, 0.7768], ["O", 0.1109, 0.1085, 0.5248], ["Ta", 0.6592, 0.3357, 0.3477], ["Al", 0.7432, 0.0852, 0.5988], ["O", 0.3737, 0.2818, 0.8931], ["O", 0.1459, 0.7044, 0.6222], ["O", 0.4449, 0.3111, 0.478], ["O", 0.1164, 0.5994, 0.7579], ["Al", 0.6957, 0.6615, 0.3503], ["Ta", 0.1442, 0.3029, 0.381], ["O", 0.139, 0.3387, 0.7582], ["O", 0.759, 0.3038, 0.494], ["O", 0.9021, 0.1012, 0.8624], ["O", 0.7241, 0.1384, 0.6616], ["Ta", 0.0217, 0.4112, 0.7438], ["Ta", 0.8709, 0.862, 0.7337], ["O", 0.6874, 0.7152, 0.7115], ["O", 0.8969, 0.2817, 0.8029], ["Al", 0.4202, 0.2575, 0.7306], ["O", 0.0464, 0.8448, 0.3641], ["Ta", 0.0014, 0.7782, 0.2866], ["Al", 0.4117, 0.8826, 0.3584], ["Al", 0.8305, 0.3325, 0.6597], ["O", 0.2043, 0.0274, 0.6188], ["O", 0.5501, 0.2364, 0.2918], ["O", 0.5562, 0.6962, 0.3588], ["O", 0.9379, 0.7208, 0.7621], ["Al", 0.0131, 0.5126, 0.3409], ["O", 0.4561, 0.5347, 0.5375], ["O", 0.5937, 0.2414, 0.8513], ["Ta", 0.3579, 0.1276, 0.4557], ["O", 0.3877, 0.9075, 0.6084], ["O", 0.0351, 0.5693, 0.4042], ["O", 0.8051, 0.8102, 0.3908], ["O", 0.8182, 0.357, 0.7278], ["O", 0.2969, 0.0199, 0.523], ["O", 0.0903, 0.999, 0.8758], ["O", 0.8365, 0.4208, 0.3223], ["O", 0.042, 0.2406, 0.4429], ["O", 0.2411, 0.167, 0.7083], ["O", 0.9779, 0.8643, 0.6792], ["O", 0.0148, 0.3971, 0.6746], ["O", 0.7975, 0.9819, 0.7218], ["O", 0.3256, 0.4385, 0.3916], ["Al", 0.4, 0.6205, 0.4006], ["O", 0.3399, 0.2711, 0.7899], ["O", 0.1606, 0.1664, 0.3463], ["O", 0.3766, 0.6458, 0.6433], ["O", 0.4941, 0.8422, 0.3009], ["O", 0.2548, 0.881, 0.9135], ["O", 0.0112, 0.8203, 0.5684], ["O", 0.81, 0.7047, 0.2993], ["O", 0.2136, 0.7504, 0.5113], ["O", 0.4806, 0.8188, 0.524], ["Ta", 0.4366, 0.9538, 0.542], ["O", 0.5043, 0.8524, 0.6955], ["O", 0.7434, 0.561, 0.5186], ["Al", 0.6773, 0.1569, 0.4539], ["Al", 0.168, 0.2001, 0.7612], ["Ta", 0.1858, 0.7103, 0.4385], ["O", 0.0715, 0.3876, 0.3408], ["Al", 0.9259, 0.6895, 0.5213], ["Al", 0.6584, 0.0171, 0.7121], ["Ta", 0.5808, 0.7425, 0.6597], ["O", 0.0074, 0.7506, 0.4624], ["O", 0.4986, 0.0736, 0.4714], ["Al", 0.1074, 0.8439, 0.6433], ["Al", 0.3508, 0.5018, 0.5977], ["O", 0.2487, 0.5546, 0.5583], ["Ta", 0.9539, 0.0987, 0.496], ["O", 0.6293, 0.5333, 0.8458], ["O", 0.4672, 0.284, 0.6663], ["O", 0.8686, 0.0942, 0.5549], ["O", 0.9612, 0.5533, 0.5446], ["O", 0.8175, 0.8219, 0.8125], ["Al", 0.3211, 0.7824, 0.6582], ["Ta", 0.4912, 0.3369, 0.8423], ["O", 0.8282, 0.4744, 0.8159], ["Al", 0.9804, 0.8657, 0.4245], ["Al", 0.1464, 0.9915, 0.5559], ["Al", 0.2829, 0.1986, 0.6437], ["Al", 0.1394, 0.8624, 0.8668], ["Al", 0.3899, 0.6378, 0.5095], ["O", 0.3578, 0.9806, 0.322], ["O", 0.5726, 0.9293, 0.392], ["Ta", 0.7093, 0.2728, 0.7905], ["O", 0.6817, 0.892, 0.618], ["O", 0.1974, 0.869, 0.8071], ["O", 0.5763, 0.3253, 0.7629], ["O", 0.3078, 0.7028, 0.3746], ["O", 0.2885, 0.8991, 0.4117], ["Ta", 0.7744, 0.3893, 0.5544], ["Ta", 0.6794, 0.8638, 0.4243], ["O", 0.2732, 0.3281, 0.6133], ["O", 0.7573, 0.0502, 0.4587], ["O", 0.5508, 0.5624, 0.6303], ["O", 0.9601, 0.7227, 0.8747], ["O", 0.3997, 0.1752, 0.3868], ["O", 0.0709, 0.658, 0.3], ["H", 0.4301, 0.794, 0.2736], ["H", 0.0523, 0.849, 0.1931], ["H", 0.477, 0.1366, 0.2941], ["H", 0.523, 0.7763, 0.317], ["H", 0.1671, 0.0912, 0.8857], ["H", 0.9097, 0.1223, 0.8978], ["H", 0.9097, 0.217, 0.8265], ["H", 0.3429, 0.8927, 0.9024]]}, "structure_after_r2scan": {"lattice_angstrom": [[11.0, 0.0, 0.0], [-5.5, 9.526, 0.0], [0.0, 0.0, 26.555]], "sites_fractional": [["Mo", 0.2064, 0.6644, 0.0575], ["S", 0.8722, 0.3303, 0.9986], ["S", 0.8723, 0.3315, 0.1162], ["Mo", 0.3727, 0.9975, 0.0582], ["S", 0.0399, 0.6644, 0.9985], ["S", 0.0393, 0.6631, 0.1157], ["Mo", 0.2057, 0.1649, 0.0587], ["S", 0.8723, 0.8308, 0.9985], ["S", 0.872, 0.831, 0.1159], ["Mo", 0.3726, 0.4977, 0.0585], ["S", 0.0399, 0.1646, 0.9989], ["S", 0.0381, 0.1646, 0.1167], ["Mo", 0.5402, 0.8309, 0.0586], ["S", 0.2068, 0.4976, 0.999], ["S", 0.205, 0.4976, 0.1167], ["Mo", 0.5389, 0.3307, 0.0581], ["S", 0.2068, 0.9999, 0.9998], ["S", 0.205, 0.9967, 0.1169], ["Mo", 0.7058, 0.6639, 0.0576], ["S", 0.3719, 0.3314, 0.0001], ["S", 0.373, 0.3312, 0.1174], ["Mo", 0.8726, 0.9978, 0.0575], ["S", 0.5385, 0.664, 0.9994], ["S", 0.5404, 0.6641, 0.1171], ["Mo", 0.7056, 0.1643, 0.0577], ["S", 0.3753, 0.8315, 0.0], ["S", 0.3723, 0.8304, 0.117], ["Mo", 0.8725, 0.4976, 0.0572], ["S", 0.5381, 0.1637, 0.9989], ["S", 0.5396, 0.1644, 0.1168], ["Mo", 0.0391, 0.8307, 0.0574], ["S", 0.7047, 0.4968, 0.9985], ["S", 0.7067, 0.4978, 0.1164], ["Mo", 0.039, 0.3312, 0.0576], ["S", 0.7053, 0.9972, 0.999], ["S", 0.7071, 0.9987, 0.1168], ["O", 0.7513, 0.4395, 0.6358], ["Al", 0.5858, 0.4264, 0.6308], ["O", 0.6078, 0.093, 0.5614], ["Ta", 0.2157, 0.0217, 0.3514], ["Al", 0.1181, 0.7644, 0.7559], ["Al", 0.1343, 0.6289, 0.5634], ["O", 0.6194, 0.0837, 0.767], ["Al", 0.9422, 0.9816, 0.8371], ["Al", 0.5457, 0.4536, 0.5188], ["O", 0.8414, 0.2976, 0.5934], ["O", 0.5679, 0.3551, 0.5683], ["O", 0.208, 0.8364, 0.698], ["O", 0.9854, 0.7648, 0.2164], ["O", 0.1305, 0.9685, 0.2852], ["O", 0.6347, 0.4914, 0.3717], ["O", 0.8732, 0.9135, 0.4708], ["O", 0.1518, 0.0363, 0.4291], ["Ta", 0.8177, 0.6356, 0.8248], ["O", 0.5361, 0.7011, 0.4549], ["O", 0.6708, 0.2259, 0.3966], ["O", 0.2768, 0.6026, 0.4561], ["O", 0.0163, 0.0346, 0.7764], ["O", 0.1043, 0.107, 0.5249], ["Ta", 0.6435, 0.3337, 0.35], ["Al", 0.7364, 0.0846, 0.5994], ["O", 0.3574, 0.2709, 0.8901], ["O", 0.1379, 0.7029, 0.6219], ["O", 0.4394, 0.3084, 0.4784], ["O", 0.1093, 0.5994, 0.7599], ["Al", 0.6904, 0.6621, 0.3516], ["Ta", 0.1394, 0.3034, 0.3809], ["O", 0.1227, 0.3328, 0.7566], ["O", 0.7527, 0.3019, 0.495], ["O", 0.8975, 0.0993, 0.8618], ["O", 0.7145, 0.1365, 0.6622], ["Ta", 0.0094, 0.4113, 0.7453], ["Ta", 0.8629, 0.8584, 0.7335], ["O", 0.6792, 0.7095, 0.7116], ["O", 0.8884, 0.2821, 0.8058], ["Al", 0.4093, 0.2565, 0.7304], ["O", 0.0418, 0.8439, 0.3646], ["Ta", 0.9936, 0.7721, 0.2873], ["Al", 0.4085, 0.8886, 0.3604], ["Al", 0.8204, 0.3313, 0.6607], ["O", 0.1966, 0.0258, 0.6189], ["O", 0.5395, 0.2439, 0.292], ["O", 0.5533, 0.7003, 0.3605], ["O", 0.9284, 0.7168, 0.7615], ["Al", 0.0003, 0.5067, 0.3425], ["O", 0.4478, 0.5323, 0.5371], ["O", 0.586, 0.2399, 0.8527], ["Ta", 0.352, 0.1251, 0.4555], ["O", 0.3793, 0.906, 0.6091], ["O", 0.0298, 0.5663, 0.4057], ["O", 0.8015, 0.811, 0.3914], ["O", 0.8045, 0.3487, 0.7289], ["O", 0.2887, 0.0173, 0.5231], ["O", 0.0819, 0.9932, 0.8761], ["O", 0.8226, 0.42, 0.3256], ["O", 0.0376, 0.2387, 0.4426], ["O", 0.2307, 0.1638, 0.7079], ["O", 0.969, 0.8605, 0.6788], ["O", 0.0042, 0.4028, 0.6758], ["O", 0.7867, 0.9757, 0.7205], ["O", 0.3196, 0.4413, 0.3918], ["Al", 0.3949, 0.6232, 0.4011], ["O", 0.3307, 0.277, 0.7883], ["O", 0.1584, 0.1692, 0.3452], ["O", 0.3694, 0.6456, 0.6438], ["O", 0.4941, 0.8541, 0.3022], ["O", 0.2414, 0.863, 0.9128], ["O", 0.0039, 0.8181, 0.5684], ["O", 0.8029, 0.7022, 0.3005], ["O", 0.2073, 0.7491, 0.5114], ["O", 0.4737, 0.8185, 0.5253], ["Ta", 0.4297, 0.9537, 0.543], ["O", 0.4966, 0.8515, 0.6957], ["O", 0.7356, 0.561, 0.5184], ["Al", 0.6712, 0.1557, 0.4545], ["Al", 0.1575, 0.1983, 0.7606], ["Ta", 0.1801, 0.7112, 0.4386], ["O", 0.0608, 0.3841, 0.3418], ["Al", 0.9181, 0.6878, 0.5212], ["Al", 0.651, 0.0156, 0.7127], ["Ta", 0.5743, 0.7439, 0.6605], ["O", 0.0023, 0.7507, 0.4626], ["O", 0.4932, 0.073, 0.4725], ["Al", 0.0996, 0.8417, 0.6431], ["Al", 0.3455, 0.5022, 0.5983], ["O", 0.2423, 0.5546, 0.5588], ["Ta", 0.9476, 0.0992, 0.4966], ["O", 0.618, 0.5287, 0.8456], ["O", 0.4581, 0.2861, 0.6665], ["O", 0.8628, 0.0945, 0.5557], ["O", 0.9536, 0.5521, 0.5445], ["O", 0.8093, 0.8189, 0.8119], ["Al", 0.3119, 0.7795, 0.6585], ["Ta", 0.4807, 0.3328, 0.8413], ["O", 0.8178, 0.471, 0.8142], ["Al", 0.9761, 0.8669, 0.4247], ["Al", 0.1387, 0.9895, 0.556], ["Al", 0.2733, 0.1974, 0.6435], ["Al", 0.1307, 0.8569, 0.8669], ["Al", 0.3832, 0.6377, 0.5103], ["O", 0.3529, 0.9834, 0.3229], ["O", 0.5678, 0.9319, 0.3942], ["Ta", 0.6984, 0.2644, 0.7928], ["O", 0.6748, 0.892, 0.6182], ["O", 0.1882, 0.8711, 0.8065], ["O", 0.5611, 0.311, 0.7641], ["O", 0.3045, 0.7084, 0.376], ["O", 0.2849, 0.9035, 0.4133], ["Ta", 0.7668, 0.3879, 0.5553], ["Ta", 0.6748, 0.864, 0.4251], ["O", 0.2641, 0.3274, 0.6132], ["O", 0.7519, 0.0501, 0.46], ["O", 0.5404, 0.5622, 0.6297], ["O", 0.9506, 0.7168, 0.8736], ["O", 0.3964, 0.178, 0.3871], ["O", 0.0631, 0.6532, 0.3022], ["H", 0.4372, 0.8175, 0.2724], ["H", 0.0455, 0.8359, 0.1928], ["H", 0.4729, 0.1424, 0.2923], ["H", 0.5218, 0.786, 0.3153], ["H", 0.1581, 0.0852, 0.8869], ["H", 0.9076, 0.1228, 0.8971], ["H", 0.9016, 0.2141, 0.8276], ["H", 0.3299, 0.8734, 0.9029]]}, "definitions": "The barrier for holes is the channel's valence edge less the insulator's, and that for electrons is the insulator's conduction edge less the channel's. By our own rule, the glass's valence edge passes over one filled level for every 20 anions, which in oxides usually puts it 0.2 to 0.7 eV under the highest, and with nitrogen can put it further. Its conduction edge passes over up to as many empty levels that are spread over fewer than ten atoms.", "run_times": ["r²SCAN and HSE06 on the channel in our DFT code, 2 runs (3 to 12 atoms): 8 to 30 s each on 16 vCPUs (AMD EPYC, Intel Xeon).", "melt, quench and vibrations of the glass with PET-MAD, 6 runs (110 atoms): 2,132 to 2,252 s each on 4 vCPUs (AMD EPYC).", "r²SCAN relaxation of the glass in our DFT code, 6 runs (110 atoms): 205 to 323 s each on 16 vCPUs (AMD EPYC, Intel Xeon).", "levels of the glass in our DFT code, once with HSE06 and twice with dielectric-dependent PBE0, 6 runs (110 atoms): 183 to 778 s each on 16 vCPUs (AMD EPYC, Intel Xeon).", "melt and quench of the film with PET-MAD, 16 runs (128 atoms): 789 to 2,928 s each on 4 vCPUs (AMD EPYC, Intel Xeon).", "relaxation of the sheet on the film with PET-MAD and D3, 16 runs (164 atoms): 311 to 569 s each on 4 vCPUs (AMD EPYC).", "r²SCAN+rVV10 relaxation of the stack in our DFT code, 16 runs (164 atoms): 71 to 203 s each on 16 vCPUs (AMD EPYC, Intel Xeon)."]}